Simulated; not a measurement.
{"series": "Permittivity and gap: anatase TiO₂ with n times 1 Y for Ti and 1 interstitial Li, in the lowest arrangement found, stress-free", "what_changes": "the share", "about": "These values are gathered from the members' own records, and the series may have further members that aren't given here. A pair of members is compared in the methods that have both. The methods disagree on it if two put it in opposite orders, each by more than any stated margin, and it's otherwise too close to tell if one is within that margin. Signs are counted likewise. A percentage is null where the mean size is within the margin. Agreement between methods doesn't show that they're right.", "quantities": [{"quantity": "1000 over the mean static permittivity", "methods_and_checks": [{"for": ["n = 0"], "about": "DFT in VASP at 0 K, in small ordered cells, from structures that the learned potential PET-MAD proposed. Each functional has its own relaxations. A ferroelectric cell's permittivity is that of one frozen domain. So a dopant or strain that makes it more polar can lower it here, and yet raise it at room temperature, by bringing the Curie point nearer. No such permittivity has a check against measurements. Of the checks against measurements that bear on such cells, r²SCAN+rVV10 passed 1 and missed 2, as the members' records say."}, {"for": ["n = 1 in 16 formula units, Ti₁₅YLiO₃₂", "n = 1 in 8 formula units, Ti₇YLiO₁₆", "n = 2 in 8 formula units, Ti₆Y₂Li₂O₁₆"], "about": "DFT in VASP at 0 K, in small ordered cells, from structures that the learned potential PET-MAD proposed. Each functional has its own relaxations. A ferroelectric cell's permittivity is that of one frozen domain. So a dopant or strain that makes it more polar can lower it here, and yet raise it at room temperature, by bringing the Curie point nearer. No such permittivity has a check against measurements. Of the checks against measurements that bear on such cells, r²SCAN+rVV10 passed 1 and missed 3, as the members' records say. It missed the check of changes with doping and alloying. A doped cell is one arrangement in one shape of cell, either of which can decide the sign of a change."}], "members": [{"member": "n = 0", "r²SCAN+rVV10": 21.0, "PBEsol": 19.3}, {"member": "n = 1 in 16 formula units, Ti₁₅YLiO₃₂", "note": "By formal charges, its ions' shifts give a polarisation in µC/cm² of 2.6 in r²SCAN+rVV10, 2.8 in PBEsol and 2 in the LDA. Its own record lists a doubt.", "r²SCAN+rVV10": 20.4, "PBEsol": 18.9}, {"member": "n = 1 in 8 formula units, Ti₇YLiO₁₆", "note": "By formal charges, its ions' shifts give a polarisation in µC/cm² of 12.8 in r²SCAN+rVV10, 12.6 in PBEsol and 12.7 in the LDA. Its own record lists a doubt.", "r²SCAN+rVV10": 22.1, "PBEsol": 21.7}, {"member": "n = 2 in 8 formula units, Ti₆Y₂Li₂O₁₆", "note": "As the cell repeats, its added Y and Li atoms form endless rows of sites under 4 Å apart. Its own record lists a doubt.", "r²SCAN+rVV10": 29.4, "PBEsol": 29.8}], "agreement": {"margin": 0.4, "all methods": {"on_each_member's_sign": {"agree": 4, "disagree": 0}, "on_each_pair's_order": {"agree": 3, "disagree": 2, "too_close_to_tell": 1}}, "PBEsol against r²SCAN+rVV10": {"on_each_member's_sign": {"agree": 4, "disagree": 0}, "on_each_pair's_order": {"agree": 5, "disagree": 0, "too_close_to_tell": 1}, "mean_difference": -0.8, "mean_absolute_difference_as_percent_of_the_mean_size": 4.3, "mean_absolute_difference_in_changes_between_members_as_percent_of_their_mean_size": 26.3}}}, {"quantity": "the permittivity between fields of ±1 MV/cm along the most polarisable axis", "methods_and_checks": [{"for": ["n = 0"], "about": "DFT in VASP at 0 K, in small ordered cells, from structures that the learned potential PET-MAD proposed. Each functional has its own relaxations. Of the checks against measurements that bear on such cells, r²SCAN+rVV10 passed none and missed 1, as the members' records say."}, {"for": ["n = 1 in 16 formula units, Ti₁₅YLiO₃₂", "n = 1 in 8 formula units, Ti₇YLiO₁₆", "n = 2 in 8 formula units, Ti₆Y₂Li₂O₁₆"], "about": "DFT in VASP at 0 K, in small ordered cells, from structures that the learned potential PET-MAD proposed. Each functional has its own relaxations. Of the checks against measurements that bear on such cells, r²SCAN+rVV10 passed none and missed 1, as the members' records say. A doped cell is one arrangement in one shape of cell, either of which can decide the sign of a change."}], "members": [{"member": "n = 0", "r²SCAN+rVV10": 57.3, "PBEsol": 62.6}, {"member": "n = 1 in 16 formula units, Ti₁₅YLiO₃₂", "note": "The field switches it in every functional. Its own record lists a doubt.", "r²SCAN+rVV10": 93.7, "PBEsol": 102.0}, {"member": "n = 1 in 8 formula units, Ti₇YLiO₁₆", "note": "The field switches it in r²SCAN+rVV10 and PBEsol. Its own record lists a doubt.", "r²SCAN+rVV10": 107.0, "PBEsol": 118.0}, {"member": "n = 2 in 8 formula units, Ti₆Y₂Li₂O₁₆", "note": "As the cell repeats, its added Y and Li atoms form endless rows of sites under 4 Å apart. Its own record lists a doubt.", "r²SCAN+rVV10": 44.4, "PBEsol": 43.1}], "agreement": {"margin": 2.7, "all methods": {"on_each_member's_sign": {"agree": 4, "disagree": 0}, "on_each_pair's_order": {"agree": 5, "disagree": 0, "too_close_to_tell": 1}}, "PBEsol against r²SCAN+rVV10": {"on_each_member's_sign": {"agree": 4, "disagree": 0}, "on_each_pair's_order": {"agree": 6, "disagree": 0}, "mean_difference": 5.83, "mean_absolute_difference_as_percent_of_the_mean_size": 8.6, "mean_absolute_difference_in_changes_between_members_as_percent_of_their_mean_size": 17.8}}}, {"quantity": "the gap, in eV", "methods_and_checks": [{"for": ["n = 0"], "about": "DFT in VASP at 0 K, in small ordered cells, from structures that the learned potential PET-MAD proposed. Each functional has its own relaxations, but for the hybrids and any G₀W₀, which are on the r²SCAN+rVV10 structures. Of the checks against measurements that bear on such cells, HSE06 passed 1 and missed none, as the members' records say."}, {"for": ["n = 1 in 16 formula units, Ti₁₅YLiO₃₂", "n = 1 in 8 formula units, Ti₇YLiO₁₆", "n = 2 in 8 formula units, Ti₆Y₂Li₂O₁₆"], "about": "DFT in VASP at 0 K, in small ordered cells, from structures that the learned potential PET-MAD proposed. Each functional has its own relaxations, but for the hybrids and any G₀W₀, which are on the r²SCAN+rVV10 structures. Of the checks against measurements that bear on such cells, HSE06 passed 1 and missed none, as the members' records say. A doped cell is one arrangement in one shape of cell, either of which can decide the sign of a change."}], "members": [{"member": "n = 0", "r²SCAN+rVV10": 2.55, "PBEsol": 2.14, "HSE06": 3.69, "dielectric-dependent hybrid": 3.5, "G₀W₀": 3.91}, {"member": "n = 1 in 16 formula units, Ti₁₅YLiO₃₂", "note": "Its own record lists a doubt.", "r²SCAN+rVV10": 2.45, "PBEsol": 2.07, "HSE06": 3.59, "dielectric-dependent hybrid": 3.49}, {"member": "n = 1 in 8 formula units, Ti₇YLiO₁₆", "note": "Its own record lists a doubt.", "r²SCAN+rVV10": 2.16, "PBEsol": 1.8, "HSE06": 3.29, "dielectric-dependent hybrid": 3.32}, {"member": "n = 2 in 8 formula units, Ti₆Y₂Li₂O₁₆", "note": "As the cell repeats, its added Y and Li atoms form endless rows of sites under 4 Å apart. Its own record lists a doubt.", "r²SCAN+rVV10": 2.5, "PBEsol": 2.11, "HSE06": 3.65, "dielectric-dependent hybrid": 3.75}], "agreement": {"margin": 0.02, "all methods": {"on_each_member's_sign": {"agree": 4, "disagree": 0}, "on_each_pair's_order": {"agree": 4, "disagree": 1, "too_close_to_tell": 1}}, "PBEsol against r²SCAN+rVV10": {"on_each_member's_sign": {"agree": 4, "disagree": 0}, "on_each_pair's_order": {"agree": 6, "disagree": 0}, "mean_difference": -0.385, "mean_absolute_difference_as_percent_of_the_mean_size": 15.9, "mean_absolute_difference_in_changes_between_members_as_percent_of_their_mean_size": 13.1}, "HSE06 against r²SCAN+rVV10": {"on_each_member's_sign": {"agree": 4, "disagree": 0}, "on_each_pair's_order": {"agree": 6, "disagree": 0}, "mean_difference": 1.14, "mean_absolute_difference_as_percent_of_the_mean_size": 47.2, "mean_absolute_difference_in_changes_between_members_as_percent_of_their_mean_size": 4.9}, "dielectric-dependent hybrid against r²SCAN+rVV10": {"on_each_member's_sign": {"agree": 4, "disagree": 0}, "on_each_pair's_order": {"agree": 4, "disagree": 1, "too_close_to_tell": 1}, "mean_difference": 1.1, "mean_absolute_difference_as_percent_of_the_mean_size": 45.5, "mean_absolute_difference_in_changes_between_members_as_percent_of_their_mean_size": 83.6}}}]}